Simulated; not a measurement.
{"subject": "Segregation of B to the coincidence interface of Ir(111) with Ti-terminated TiN(111)", "series": ["Guests at the coincidence interface of Ir(111) with Ti-terminated TiN(111), in which the guest changes", "B at the interfaces of Ir (fcc), in which the other material or the faces that meet changes"], "method": "Plane-wave PAW r²SCAN, at a cutoff of 570 eV, with no spin–orbit coupling, zero-point energy or entropy. The periodic cell has 187 sites and one guest for every 1.02 nm² of the interface, 10.9 Å from its images. Its size is fixed, and its second interface, whose atoms are held, is 13.4 Å away across the Ir. The learned potential PET-MAD proposed forms at the interface from 72 starts. r²SCAN relaxed 7 of those forms, mostly the likeliest to be lowest. The perfect crystal, in a cell of 108 sites, was searched likewise. The starts had the guest both on sites and in holes, and an atom that it replaces goes to the perfect crystal. A guest beside a vacancy wasn't tried, and a large one may lie lower there. Nor was it tried on the sites of the TiN or inside that, where it may lie lower. Relaxations ran to 0.015 eV/Å, looser than the program's default, on 4 k-points with a Gaussian smearing of 0.25 eV. Each energy is a single point on 25 k-points, at a smearing of 0.15 eV, with a search for lower electronic states, extrapolated to no smearing. In those the program solves a few k-points and interpolates to the rest, which isn't its default, and the search's trials take a coarser mesh. The other cells' meshes are about as dense. The other methods are such single points on r²SCAN's lowest structures, scaled to their own volume of Ir: PBEsol (480 eV, lengths × 0.9959) and RPBE (480 eV, lengths × 1.011). Neighbours are an element's atoms up to 1.25 times as far as its nearest. A segregation energy is a form's energy less that of the guest's lowest form in the perfect crystal, so a negative one means that the interface binds it. Whether the guest would dissolve or precipitate isn't tested.", "known_errors": "In our tests on 6 cases at interfaces, twice the area moved the lowest segregation energy by 0.04 eV on average (8% of the mean size, and at most 0.11 eV), and the change in the work of separation by 0.07 eV on average (8% of the mean size, and at most 0.18 eV). Harder searches on other potentials found a form over 0.05 eV lower, in the bulk or at the interface, in none of 20 random cases, and on the faces in 4 of 20. None of those tests had a compound wire or SiO2. ", "lab_check": "Too few measurements could be compared to pass or fail our segregation energies at interfaces. Against the only one, a loosely measured enthalpy at Al's interface with Al₂O₃, r²SCAN bound the guest too weakly, by 57% of the measured size.", "clean_interface": {"method": "r²SCAN", "surface_cells_of_wire_and_partner": [16, 13], "angle_between_their_shortest_lattice_vectors_deg": 13.9, "wire_strain_percent": 0, "partner_principal_strains_percent": [0.8, 0.8], "wire_thickness_A": 13.4, "partner_thickness_A": 9.4, "wire_atoms_in_a_full_layer": 16, "wire_atoms_added_at_the_interface": 0, "wires_outer_layers": [{"atoms": 16, "spacing_from_the_partners_first_layer_A": 2.2}], "pairs_across_the_interface": {"Ir-N": {"shortest_A": 3.36}, "Ir-Ti": {"shortest_A": 2.41, "within_3.61_A": {"pairs_per_nm2": 46.9, "mean_A": 2.88}}}, "work_of_separation_J_m2": 5.85, "work_of_parting_one_layer_within_the_wire_J_m2": 3.65, "found_by": "learned potentials' searches over translations and the number of the wire's atoms, with the lowest forms relaxed in r²SCAN. The orientation and termination were chosen, and the interface was kept sharp."}, "in_the_perfect_crystal": [{"form": "interstitial", "r²SCAN": {"nearest_site_of_the_clean_cell_A": 1.92, "guest_to_neighbours_A": {"Ir": [2.05, 2.05, 2.05, 2.05, 2.05, 2.05]}, "guest_Voronoi_volume_A3": 8.6, "largest_move_of_the_host_A": 0.13, "guest_Bader_charge_e": 0.39, "guest_Hirshfeld_moment_muB": 0.0}, "PBEsol": {"guest_Hirshfeld_moment_muB": 0.0}, "RPBE": {"guest_Hirshfeld_moment_muB": 0.0}}, {"form": "in place of Ir", "r²SCAN": {"site_without_the_guest": {"neighbours": "12 Ir at a mean 2.72 Å", "Voronoi_volume_A3": 14.2}, "guest_off_that_site_A": 1.4, "guest_to_neighbours_A": {"Ir": [2.04, 2.04, 2.04, 2.04, 2.45]}, "guest_Voronoi_volume_A3": 12.5, "largest_move_of_the_host_A": 0.07, "guest_Bader_charge_e": 0.48, "guest_Hirshfeld_moment_muB": 0.0, "above_the_lowest_eV": 0.61}}], "at_the_interface": [{"form": "interstitial, 0.1 Å from the plane", "such_places_per_nm2": 0.98, "r²SCAN": {"nearest_site_of_the_clean_cell_A": 1.87, "guest_to_neighbours_A": {"Ir": [2.0, 2.01, 2.01], "Ti": [2.22, 2.23, 2.23]}, "guest_Voronoi_volume_A3": 10.0, "largest_move_of_the_host_A": 0.14, "guest_Bader_charge_e": -0.12, "guest_Hirshfeld_moment_muB": 0.0, "segregation_energy_eV": -0.84}, "PBEsol": {"guest_Hirshfeld_moment_muB": 0.0}, "RPBE": {"guest_Hirshfeld_moment_muB": 0.0}}, {"form": "interstitial, 2.2 Å from the plane", "such_places_per_nm2": 2.93, "r²SCAN": {"nearest_site_of_the_clean_cell_A": 1.92, "guest_to_neighbours_A": {"Ir": [2.05, 2.06, 2.07, 2.08, 2.09, 2.1]}, "guest_Voronoi_volume_A3": 8.9, "largest_move_of_the_host_A": 0.17, "guest_Bader_charge_e": 0.33, "guest_Hirshfeld_moment_muB": 0.0, "segregation_energy_eV": -0.55}}, {"form": "interstitial, 2.2 Å from the plane", "such_places_per_nm2": 2.93, "r²SCAN": {"nearest_site_of_the_clean_cell_A": 1.88, "guest_to_neighbours_A": {"Ir": [2.03, 2.06, 2.07, 2.08, 2.09, 2.1]}, "guest_Voronoi_volume_A3": 8.9, "largest_move_of_the_host_A": 0.18, "guest_Bader_charge_e": 0.33, "guest_Hirshfeld_moment_muB": 0.0, "segregation_energy_eV": -0.47}}, {"form": "interstitial, 2.2 Å from the plane", "such_places_per_nm2": 2.93, "r²SCAN": {"nearest_site_of_the_clean_cell_A": 1.89, "guest_to_neighbours_A": {"Ir": [2.04, 2.05, 2.07, 2.09, 2.09, 2.11]}, "guest_Voronoi_volume_A3": 9.0, "largest_move_of_the_host_A": 0.18, "guest_Bader_charge_e": 0.32, "guest_Hirshfeld_moment_muB": 0.0, "segregation_energy_eV": -0.44}}, {"form": "interstitial, 2.2 Å from the plane", "such_places_per_nm2": 0.98, "r²SCAN": {"nearest_site_of_the_clean_cell_A": 1.93, "guest_to_neighbours_A": {"Ir": [2.06, 2.06, 2.06, 2.08, 2.09, 2.09]}, "guest_Voronoi_volume_A3": 8.9, "largest_move_of_the_host_A": 0.16, "guest_Bader_charge_e": 0.33, "guest_Hirshfeld_moment_muB": 0.0, "segregation_energy_eV": -0.43}}, {"form": "interstitial, 2.2 Å from the plane", "such_places_per_nm2": 2.93, "r²SCAN": {"nearest_site_of_the_clean_cell_A": 1.89, "guest_to_neighbours_A": {"Ir": [2.05, 2.06, 2.06, 2.07, 2.08, 2.09]}, "guest_Voronoi_volume_A3": 8.8, "largest_move_of_the_host_A": 0.2, "guest_Bader_charge_e": 0.34, "guest_Hirshfeld_moment_muB": 0.0, "segregation_energy_eV": -0.42}}], "lowest_form": {"segregation_energy_eV": {"r²SCAN": -0.84, "PBEsol": -0.94, "RPBE": -0.76}, "agreement": "The methods agree on the sign. In r²SCAN, PBEsol and RPBE the interface binds the guest. They span 0.18 eV, or 19% of the largest."}, "cohesion": {"method": "The cell is parted between its two materials by 13 Å of vacuum, with a dipole correction, and relaxed. The change in the work of separation is the guest's energy on the faces less that in its lowest form at the interface (Rice and Wang's measure), so a positive one strengthens it and a negative one embrittles it. This is ideal brittle parting, with no plasticity, and it matters only as far as the guest gathers there. r²SCAN relaxed 4 of the potential's forms on the faces. The two materials stay joined at the cell's second interface.", "lab_check": "This sort missed its lab check, of the sign of a guest's effect on adhesion. With the guest in the lowest form that counted on either face, r²SCAN (in some cases r²SCAN+rVV10) had the right sign in 12 of 13 cases where it lowers a measured adhesion, and in 6 of 11 where it raises one (3 of 11 before we found values on oxides' faces unsound, and stopped counting them). With the guest kept on the wire's face those were 9 of 13 and 9 of 11. Most of the measurements are loose, and a bare face can be far more reactive than a real one.", "doubts": ["Some of these results are doubtful; see the notes after them."], "with_the_guest_on_the_face_of_the_wire": {"form": "added, 1.2 Å beyond the outermost plane of the face of Ir", "r²SCAN": {"guest_to_neighbours_A": {"Ir": [2.0, 2.0, 2.0]}, "largest_move_of_the_host_A": 0.12, "guest_Bader_charge_e": 0.49, "guest_Hirshfeld_moment_muB": 0.0, "change_in_work_function_eV": -0.01, "segregation_energy_eV": -1.39}, "PBEsol": {"guest_Hirshfeld_moment_muB": 0.0}, "RPBE": {"guest_Hirshfeld_moment_muB": 0.0}, "change_in_work_of_separation_eV_per_guest": {"r²SCAN": -0.55, "PBEsol": -0.38, "RPBE": -0.39}, "at_this_coverage": {"r²SCAN": {"J_m2": -0.09, "percent_of_the_clean_work": -1.5}}, "agreement": "The methods agree on the sign. In r²SCAN, PBEsol and RPBE it lowers the work of separation of the interface. They span 0.17 eV, or 31% of the largest."}, "with_the_guest_on_the_face_of_the_other_material": {"form": "added, 1.4 Å beyond the outermost plane of the face of TiN", "r²SCAN": {"guest_to_neighbours_A": {"Ti": [2.14, 2.14, 2.14]}, "largest_move_of_the_host_A": 0.07, "guest_Bader_charge_e": -1.34, "guest_Hirshfeld_moment_muB": 0.12, "change_in_work_function_eV": 0.15, "segregation_energy_eV": -0.11}, "PBEsol": {"guest_Hirshfeld_moment_muB": 0.03}, "RPBE": {"guest_Hirshfeld_moment_muB": 0.05}, "change_in_work_of_separation_eV_per_guest": {"r²SCAN": 0.73, "PBEsol": 0.83, "RPBE": 0.74}, "at_this_coverage": {"r²SCAN": {"J_m2": 0.11, "percent_of_the_clean_work": 2.0}}, "agreement": "The methods agree on the sign. In r²SCAN, PBEsol and RPBE it raises the work of this parting, which isn't the easiest. They span 0.10 eV, or 12% of the largest."}, "notes_on_the_results": {"doubts": ["In r²SCAN, PBEsol and RPBE, on the faces, the cell without the guest is magnetic, and the guest can change its moments.", "The clean Ir parts more easily within itself, so this isn't where the joint would break, and its own atoms may also gain by staying on the other face."]}}, "structure": {"about": "The lowest form at the interface, relaxed in r²SCAN, in Å, from the guest outwards. The interface is normal to z.", "cell": [[10.875, 0.0, 0.0], [-5.437, 9.418, 0.0], [5.437, -3.139, 22.777]], "atoms": "B 0.00 0.00 0.00; Ir 1.40 -0.86 -1.15; Ir -1.45 -0.78 -1.14; Ir 0.04 1.65 -1.14; Ti -0.52 1.70 1.33; Ti 1.74 -0.41 1.32; Ti -1.22 -1.31 1.32; N 1.23 1.24 2.42; N -1.69 0.43 2.43; N 0.47 -1.69 2.42; Ir -0.09 -3.14 -0.93; Ir 2.77 1.50 -0.93; Ir -2.68 1.66 -0.93; Ir 0.00 0.00 -3.31; Ti 0.00 -0.01 3.66; Ti -3.39 0.91 1.26; Ti 2.49 2.48 1.26; Ti 0.90 -3.41 1.26; Ir 4.04 -0.83 -0.93; Ir -2.75 -3.08 -0.93; Ir -1.30 3.92 -0.93; Ir -1.39 -2.35 -3.26; Ir 2.67 -3.17 -0.93; Ir -1.34 2.39 -3.26; Ir 2.73 -0.03 -3.26; Ir -4.10 -0.72 -0.93; Ir 1.33 -2.40 -3.26; Ir 1.42 3.91 -0.93; Ir -2.75 0.05 -3.26; Ir 1.41 2.36 -3.26; N -0.85 3.40 2.45; N -2.52 -2.45 2.45; N 3.38 -0.96 2.45; Ti 0.84 2.91 3.63; Ti -2.94 -0.74 3.63; Ti -2.11 2.17 3.63; Ti 2.94 0.74 3.63; Ti 2.11 -2.18 3.63; Ti -0.82 -2.92 3.63; Ti -2.55 3.86 1.26; Ti 3.81 -2.63 1.26; Ti -2.07 -4.15 1.25; Ti 4.63 0.27 1.26; N -0.42 1.69 4.86; N -1.25 -1.22 4.86; N 1.68 -0.48 4.86; N -3.78 2.62 2.42; N 4.16 1.95 2.42; N -0.39 -4.59 2.42; N 2.08 4.14 2.45; N -4.62 -0.28 2.45; N 2.55 -3.87 2.45; Ir -0.01 -1.58 -5.45; Ir -1.37 0.80 -5.45; Ir 1.37 0.79 -5.45; Ir -4.07 2.38 -3.21; Ir -5.41 1.59 -0.88; Ir 4.08 -2.38 -3.22; Ir -4.10 -2.34 -3.22; Ir 0.02 4.73 -3.22; Ir -4.11 3.95 -0.88; N 2.51 2.43 4.86; N -3.36 0.95 4.86; N 0.85 -3.39 4.86; Ir -2.74 -1.56 -5.44; Ir 2.72 -1.59 -5.44; Ir 0.02 3.15 -5.44; Ir -2.71 4.71 -3.20; Ir -5.44 -0.01 -3.21; Ir 5.44 -3.14 -0.89; Ti 1.25 1.21 6.10; Ti -1.68 0.47 6.10; Ti 0.43 -1.70 6.10; Ti 5.01 -1.45 3.63; Ti 3.77 3.64 3.64; Ti -5.03 1.44 3.64; Ti 1.27 -5.09 3.64; Ti -5.44 3.13 1.27; N -2.50 3.85 4.87; N 4.59 0.24 4.87; N -2.08 -4.10 4.87; N 3.77 -2.66 4.88; N 5.44 -3.14 2.47; Ir -1.36 -3.93 -5.44; Ir -2.72 3.15 -5.44; Ir 4.09 0.79 -5.44; Ir 1.36 -3.94 -5.45; Ir -4.10 0.80 -5.45; Ir 2.74 3.15 -5.45; Ti -0.82 3.37 6.11; Ti -2.50 -2.40 6.11; Ti 3.33 -0.97 6.11; Ti 4.19 -4.35 3.64; Ti 6.70 -1.99 1.26; N 0.00 0.00 7.25; Ti -3.77 2.64 6.09; Ti 4.17 1.94 6.09; Ti -0.40 -4.59 6.09; Ti 5.81 -4.81 1.26; Ti 2.51 -3.89 6.10; Ir -1.37 -0.78 -7.64; Ir 1.36 -0.80 -7.64; Ir 0.01 1.58 -7.64; Ir 5.43 -1.57 -5.43; Ir 4.08 -3.93 -5.42; Ir -6.78 2.34 -3.21; N -2.07 2.14 7.27; N -0.82 -2.87 7.27; N 2.89 0.72 7.27; N -2.93 -0.70 7.28; N 0.86 2.88 7.28; N 2.07 -2.19 7.28; Ir -6.80 3.90 -0.89; Ir -5.46 4.71 -3.21; N -5.44 3.14 4.86; Ir -0.02 -3.15 -7.65; Ir 2.74 1.56 -7.65; Ir -2.72 1.59 -7.65; Ir -5.44 3.14 -5.43; N 6.69 -1.94 4.88; Ti -0.37 1.66 8.46; Ti -1.25 -1.15 8.46; Ti 1.62 -0.51 8.46; Ir 2.72 -3.14 -7.65; Ir -4.08 -0.78 -7.65; Ir 1.36 3.93 -7.65; Ir -2.73 -3.14 -7.65; Ir 4.09 -0.80 -7.65; Ir -1.36 3.94 -7.65; Ti 6.26 -0.24 6.10; Ti 7.11 -3.62 3.63; Ti 5.44 -3.14 6.15; N 4.97 -1.47 7.34; N -5.05 1.44 7.30; N 3.78 3.65 7.30; N 1.28 -5.10 7.30; N 5.86 -4.83 4.88; Ti -3.36 1.01 8.47; Ti 2.56 2.41 8.47; Ti 0.81 -3.42 8.47; Ir -5.43 1.57 -7.66; Ir -4.08 3.93 -7.66; N 4.23 -4.39 7.34; Ir 6.80 -3.91 -5.43; Ti 4.53 0.25 8.46; Ti 3.66 -2.75 8.46; Ir 0.00 0.00 -9.80; Ir 5.44 -3.14 -7.65; Ir -8.16 4.72 -3.21; Ir -2.72 0.05 -9.84; Ir 2.74 -0.04 -9.83; Ir -1.40 -2.35 -9.84; Ir -1.34 2.39 -9.84; Ir 1.40 2.33 -9.84; Ir 1.32 -2.38 -9.84; Ti -5.44 3.14 8.44; Ti 2.96 -5.62 8.46; Ir 0.00 0.00 10.61; N 7.12 -3.57 7.34; Ti 6.67 -1.80 8.46; Ir -4.08 2.38 -9.87; Ir 0.03 4.71 -9.87; Ir 4.07 -2.38 -9.87; Ir -4.09 -2.33 -9.87; Ir -6.80 3.92 -7.66; Ir -2.69 -0.07 10.64; Ir 1.29 2.37 10.64; Ir 1.41 -2.30 10.64; Ir -1.42 2.37 10.64; Ir -1.35 -2.42 10.64; Ir 2.77 0.04 10.64; Ti 7.55 -5.30 6.10; Ir -5.43 0.01 -9.87; Ir -2.73 4.71 -9.88; Ti 5.99 -4.88 8.46; Ir -4.08 2.39 10.60; Ir -0.03 -4.73 10.60; Ir 4.11 2.34 10.60; Ir 4.14 -2.31 10.78; Ir 2.68 -4.63 10.66; Ir 5.53 -0.01 10.66; Ir -6.78 2.34 -9.87; Ir -5.46 4.70 -9.87; Ti 8.83 -4.05 8.46; Ir 5.37 -4.68 10.78; Ir 6.81 -2.43 10.78; Ir -8.15 4.70 -9.88; Ir 8.11 -4.79 10.66"}, "run_times": ["relaxations with the learned potential PET-MAD, which propose the guest's sites, 3 runs (108 to 187 atoms): 107 to 441 s each on 16 vCPUs (AMD EPYC).", "r²SCAN relaxation, 3 runs (108 to 109 atoms): 135 to 345 s each on 8 vCPUs (AMD EPYC).", "r²SCAN single point, with a search for lower electronic states, in the DFT code, 3 runs (108 to 109 atoms): 302 to 504 s each on 16 vCPUs (AMD EPYC).", "PBEsol stresses of the perfect crystal, for its lattice, in the DFT code (1 atoms): 5 s on 16 vCPUs (AMD EPYC).", "PBEsol single point, with a search for lower electronic states, in the DFT code (109 atoms): 189 s on 16 vCPUs (AMD EPYC).", "PBEsol single point, with a search for lower electronic states, in the DFT code, 6 runs (108 to 188 atoms): 21 to 116 s each on one H200.", "RPBE stresses of the perfect crystal, for its lattice, in the DFT code (1 atoms): 5 s on 16 vCPUs (AMD EPYC).", "RPBE single point, with a search for lower electronic states, in the DFT code (109 atoms): 202 s on 16 vCPUs (AMD EPYC).", "RPBE single point, with a search for lower electronic states, in the DFT code, 6 runs (108 to 188 atoms): 22 to 125 s each on one H200.", "r²SCAN relaxation, 7 runs (187 to 188 atoms): 16 to 67 s each on one H200.", "r²SCAN relaxation, 8 runs (187 to 188 atoms): 322 to 780 s each on 16 vCPUs (AMD EPYC, Intel Xeon).", "r²SCAN single point, with a search for lower electronic states, in the DFT code, 9 runs (187 to 188 atoms): 84 to 137 s each on one H200.", "r²SCAN single point, with a search for lower electronic states, in the DFT code (187 atoms): 178 s on one H100."]}